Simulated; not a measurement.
{"formula": "KScP2O7", "space_group": "P2_1/c", "property": "band gap", "method": {"name": "HSE06, without phonons or spin–orbit coupling, but for the values that name the coupling", "program": "dft"}, "notes": ["HSE06's band edges were sought on its k-mesh, at points where the ground state's bands lie at or near their edges, and where its own levels pointed to a narrower gap. So a place that symmetry doesn't fix is usually taken from those bands, and is only rough.", "Coordinates of k are in the reciprocal axes of the conventional cell."], "values": {"band_gap_eV": 7.11, "gap_type": "indirect, but nearly direct", "valence_top_at": "zone-boundary point k = (0.5, 0, 0)", "conduction_bottom_at": "near k = (0.24, 0, 0.11)", "least_direct_gap_eV": 7.13, "least_direct_gap_at": "zone-boundary point k = (0.5, 0, 0)", "band_gap_with_spin_orbit_eV": 7.11}, "structure": {"cell": {"a": 7.455, "b": 10.42, "c": 8.399, "beta": 106.5}, "sites": [["K", "4e", 0.1753, 0.177, 0.0584], ["Sc", "4e", 0.2344, 0.5986, 0.2585], ["P", "4e", 0.1332, 0.5982, 0.8251], ["P", "4e", 0.443, 0.6395, 0.6919], ["O", "4e", 0.0073, 0.0041, 0.2208], ["O", "4e", 0.0777, 0.7307, 0.7506], ["O", "4e", 0.1428, 0.5924, 0.0058], ["O", "4e", 0.325, 0.6112, 0.5166], ["O", "4e", 0.3406, 0.5668, 0.8125], ["O", "4e", 0.3632, 0.0809, 0.7678], ["O", "4e", 0.4547, 0.7193, 0.2401]], "relaxed_in": "r²SCAN", "starting_structure": "a measured one from the Crystallography Open Database"}, "ground_state": {"method": "r²SCAN", "program": "dft", "energy_above_hull_meV_per_atom": 0, "band_gap_eV": 5.61, "magnetic_order": "none"}, "notes_on_the_results": {"notes": ["At their nearest, the two edges' k-points lie 0.22 Å⁻¹ apart.", "Spin–orbit coupling doesn't change the gap in r²SCAN on this structure, and so is taken not to change HSE06's."], "on_the_method": {"known_error": "In our tests on 19 crystals other than halides to which it gave over 6 eV, HSE06 missed the measured gap, mostly an edge of absorption, by 0.65 eV on average, and was usually too narrow."}}, "run_times": {"this_property": ["HSE06 single point with band energies (44 atoms, 8 k-points, bands at 5 k-points): 36 s on 16 vCPUs (AMD EPYC).", "r²SCAN+SOC single point with band energies (44 atoms, 20 k-points, with a search for the band edges over many further k-points): 46 s on 16 vCPUs (AMD EPYC).", "Together these used 22 vCPU-minutes.", "Of these, the runs added for a study of the band edges with spin–orbit coupling (methods run: r²SCAN+SOC) used 12 vCPU-minutes.", "A calculation may also rest on runs that weren't added for it."]}}